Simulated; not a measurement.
{"formula": "Pd2ZrTe3", "space_group": "P2_1/m", "property": "plasma frequency and Fermi velocity", "method": {"name": "r²SCAN+rVV10", "program": "The DFT code and BoltzTraP2 26.3.1", "known_error": "In our tests on 28 metals, its plasma frequencies missed the measured ones by 13% in the median and were mostly too high, most of all in the magnets Fe and FeSn, at 1.7 and 2.6 times the measured."}, "notes": ["BoltzTraP2 interpolated the bands from 194 irreducible k-points. The sums over the Fermi surface are at 300 K, without spin–orbit coupling. The plasma frequency is Drude's, unscreened. All electrons are taken to have one mean free path λ, which isn't calculated. Correlations that make electrons heavier are left out."], "values": {"plasma_frequency_eV": 2.46, "rms_fermi_velocity_1e5_m_per_s": 3.0, "resistivity_times_mean_free_path_1e-16_ohm_m2": 25.9, "lowest_plasma_frequency_eV": 1.33, "highest_plasma_frequency_eV": 3.38, "resistivity_times_mean_free_path_along_best_axis_1e-16_ohm_m2": 14.3, "resistivity_times_mean_free_path_along_worst_axis_1e-16_ohm_m2": 77.6}, "structure": {"cell": {"a": 7.452, "b": 4.02, "c": 10.548, "beta": 102.65}, "sites": [["Pd", "2e", 0.0608, 0.25, 0.4282], ["Pd", "2e", 0.5927, 0.25, 0.0878], ["Zr", "2e", 0.205, 0.25, 0.7055], ["Te", "2e", 0.5842, 0.25, 0.8307], ["Te", "2e", 0.7066, 0.25, 0.488], ["Te", "2e", 0.9678, 0.25, 0.1638]], "relaxed_in": "r²SCAN+rVV10", "starting_structure": "a calculated one from the Alexandria database"}, "ground_state": {"method": "r²SCAN+rVV10", "program": "dft", "energy_above_hull_meV_per_atom": 50, "magnetic_order": "none"}, "notes_on_the_results": {"notes": ["The plasma frequency is 3.38 eV along b, 2.24 at 4° from a and 1.33 at 4° from the normal to the ab plane, with a root mean square of 2.46. On their own k-mesh, these sums have 0.67 states per eV and atom at the Fermi level.", "The resistivity times λ is 14.3 × 10⁻¹⁶ Ω m² along b, 30.4 at 3° from a and 77.6 at 3° from the normal to the ab plane, with a harmonic mean of 25.9."]}, "run_times": {"this_property": ["r²SCAN+rVV10 single point with band energies, 3 runs (12 atoms, 144 k-points): from 8 s (bands at 77 k-points) to 53 s (bands at 320 k-points) on 16 vCPUs, summing to 71 s.", "BoltzTraP2, band interpolation and Boltzmann transport, 2 runs (12 atoms): 3 s (7 bands, 77 irreducible k-points) and 3 s (8 bands, 194 irreducible k-points) on 4 vCPUs (AMD EPYC).", "Together these used 19 vCPU-minutes."]}}